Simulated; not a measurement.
{"material": "P4/mcc NbTe₄(100) on Im-3m Fe(110)", "family": "joints between two conductors", "design": {"substrate": "Fe", "film": "NbTe4", "fit": 1}, "method": "One abrupt interface between two stoichiometric slabs in vacuum, at 0 K, with the film strained to the substrate. Indices are on the axes of each space group's standard setting. Each crystal was relaxed beforehand in r²SCAN+rVV10 in VASP. The learned potential PET-MAD ranked its faces and endings, and with D3 chose the arrangement, and but for magnetic metals and some other magnets set the film's thinning and inner displacements and each slab's far face, which DFT holds as they are. r²SCAN+rVV10 in our DFT code (PAW, 480 eV, dipole correction) relaxed up to 6 Å on each side of the interface, and the same atoms of each slab alone, for up to three pairs of endings. The values are those of the pair with the highest work of separation less the cost of its two cuts, which is the potential's less what the bare slabs gain in DFT.", "check_against_measurements": {"summary": "The works were compared with published values for 30 pairs. The 6 pairs of solid elements, whose values rest on estimated surface energies, were 0.27 J/m² off (root mean square), but the 24 of a metal on a carbide, nitride or boride, mostly measured as liquid drops and then raised by 28% (the median by which the solid metals' calculated surface energies exceed their liquids' measured surface tensions), were 1.3 J/m² too high on average, and their differences hardly beat predicting none (1.15 against 1.26 J/m²). The work functions of 41 faces, nearly all of elements, were 0.31 eV off, and 0.11 eV too low on average. Works between other compounds, and the distance, are unchecked. About a fifth of the library was added after this comparison: most of its magnets, ordered alloys and semimetals, every crystal of over 24 atoms, and those with Pr, Nd or a noble gas.", "properties": {"work of separation": {"bar": "missed, with an error in a change of 1.18 J/m², against a bar of 0.45 and 1.44 for predicting no change", "least_change_taken_as_resolved": "1.45 J/m²"}, "contact potential": {"bar": "missed, with an error in a change of 0.41 eV, against a bar of 0.30 and 0.82 for predicting no change", "least_change_taken_as_resolved": "0.45 eV"}}}, "warnings": ["Nothing tests how far the two crystals would react in time, or whether this interface could be grown. Other faces, endings or oxygen contents can give very different values."], "caution": "Some of these results are doubtful; see the notes after them.", "substrate": {"formula": "Fe", "space_group": "Im-3m", "lattice_lengths_A": [2.855, 2.855, 2.855], "face": "(110)", "cells_in_the_ending": 1, "outer_planes_before_relaxing": "Fe, Fe at 2.0 Å", "bare_work_function_eV": 5.02}, "film": {"formula": "NbTe4", "space_group": "P4/mcc", "lattice_lengths_A": [6.55, 6.55, 6.895], "face": "(100)", "cells_in_the_ending": 1, "outer_planes_before_relaxing": "Te₂, Te₂ at 1.2 Å, Nb₂ at 2.1 Å", "on_the_relaxed_bare_face": "each element's outermost atom lies at a depth of 0.0 Å for Te and 2.2 Å for Nb", "note": "The lattice lengths are the unstrained crystal's, and the bare levels the strained film's.", "bare_work_function_eV": 4.86}, "fit": "2 cells of NbTe₄(100) on 16 of Fe(110), with [01-1] along [3-35], in 92.2 Å² and 136 atoms; the film is strained by +4.5% and −2.2% in the plane and −0.3% along its normal", "values": {"work_of_separation_J_per_m2": 1.8, "shortest_distance_across_A": 2.51, "contact_potential_eV": -0.16}, "standard_errors": {}, "definitions": {"work_of_separation_J_per_m2": "The energy to part the interface into two relaxed slabs, with the film still strained.", "shortest_distance_across_A": "The shortest distance between an atom of the substrate and one of the film.", "contact_potential_eV": "The film's work function less the substrate's, on the bare faces that join."}, "search": ["the learned potential PET-MAD, with D3's dispersion, relaxed 32 placings, and has a work of separation of 2.44 J/m² for this one", "NbTe₄ ends, before relaxing and in one cell of its face, in Te₂, Te₂ at 1.2 Å, Nb₂ at 2.1 Å", "the potential has no spin, and was given Cr in place of Fe", "in the search, ferromagnetic Fe kept its bulk's structure throughout"], "other_endings": [], "bonding": "shortest distance across 2.51 Å (Te–Fe, the film's atom first); contacts within 1.17 times their covalent radii and 0.7 Å of both atoms' shortest: Te–Fe 24.9 per nm² at 2.51–3.07 Å", "structure": {"cell_A": [[-0.824, 9.324, 0.0], [-9.89, 0.0, 0.0], [0.0, 0.0, 35.84]], "symbols": "Fe Fe Fe Fe Fe Fe Fe Fe Fe Fe Fe Fe Fe Fe Fe Fe Fe Fe Fe Fe Fe Fe Fe Fe Fe Fe Fe Fe Fe Fe Fe Fe Fe Fe Fe Fe Fe Fe Fe Fe Fe Fe Fe Fe Fe Fe Fe Fe Fe Fe Fe Fe Fe Fe Fe Fe Fe Fe Fe Fe Fe Fe Fe Fe Fe Fe Fe Fe Fe Fe Fe Fe Fe Fe Fe Fe Fe Fe Fe Fe Fe Fe Fe Fe Fe Fe Fe Fe Fe Fe Fe Fe Fe Fe Fe Fe Te Te Te Te Nb Nb Te Te Te Te Te Te Te Te Nb Nb Te Te Te Te Te Te Te Te Nb Nb Te Te Te Te Te Te Te Te Nb Nb Te Te Te Te", "substrate_atoms": 96, "positions_from_the_learned_potential_A": [[-6.59, 1.17, 6.6], [-7.42, 0.0, 8.62], [-6.59, 1.17, 10.64], [-7.42, 0.0, 12.66], [-6.59, 1.17, 14.68], [-7.42, 0.0, 16.7], [-7.42, 3.5, 6.6], [-8.24, 2.33, 8.62], [-7.42, 3.5, 10.64], [-8.24, 2.33, 12.66], [-7.42, 3.5, 14.68], [-8.24, 2.33, 16.7], [-8.24, 5.83, 6.6], [-9.07, 4.66, 8.62], [-8.24, 5.83, 10.64], [-9.07, 4.66, 12.66], [-8.24, 5.83, 14.68], [-9.07, 4.66, 16.7], [-9.07, 8.16, 6.6], [-9.89, 6.99, 8.62], [-9.07, 8.16, 10.64], [-9.89, 6.99, 12.66], [-9.07, 8.16, 14.68], [-9.89, 6.99, 16.7], [-4.12, 1.17, 6.6], [-4.94, 0.0, 8.62], [-4.12, 1.17, 10.64], [-4.94, 0.0, 12.66], [-4.12, 1.17, 14.68], [-4.94, 0.0, 16.7], [-4.94, 3.5, 6.6], [-5.77, 2.33, 8.62], [-4.94, 3.5, 10.64], [-5.77, 2.33, 12.66], [-4.94, 3.5, 14.68], [-5.77, 2.33, 16.7], [-5.77, 5.83, 6.6], [-6.59, 4.66, 8.62], [-5.77, 5.83, 10.64], [-6.59, 4.66, 12.66], [-5.77, 5.83, 14.68], [-6.59, 4.66, 16.7], [-6.59, 8.16, 6.6], [-7.42, 6.99, 8.62], [-6.59, 8.16, 10.64], [-7.42, 6.99, 12.66], [-6.59, 8.16, 14.68], [-7.42, 6.99, 16.7], [-1.65, 1.17, 6.6], [-2.47, 0.0, 8.62], [-1.65, 1.17, 10.64], [-2.47, 0.0, 12.66], [-1.65, 1.17, 14.68], [-2.47, 0.0, 16.7], [-2.47, 3.5, 6.6], [-3.3, 2.33, 8.62], [-2.47, 3.5, 10.64], [-3.3, 2.33, 12.66], [-2.47, 3.5, 14.68], [-3.3, 2.33, 16.7], [-3.3, 5.83, 6.6], [-4.12, 4.66, 8.62], [-3.3, 5.83, 10.64], [-4.12, 4.66, 12.66], [-3.3, 5.83, 14.68], [-4.12, 4.66, 16.7], [-4.12, 8.16, 6.6], [-4.94, 6.99, 8.62], [-4.12, 8.16, 10.64], [-4.94, 6.99, 12.66], [-4.12, 8.16, 14.68], [-4.94, 6.99, 16.7], [-9.07, 1.17, 6.6], [0.0, 0.0, 8.62], [-9.07, 1.17, 10.64], [0.0, 0.0, 12.66], [-9.07, 1.17, 14.68], [0.0, 0.0, 16.7], [-9.89, 3.5, 6.6], [-0.82, 2.33, 8.62], [-9.89, 3.5, 10.64], [-0.82, 2.33, 12.66], [-9.89, 3.5, 14.68], [-0.82, 2.33, 16.7], [-0.82, 5.83, 6.6], [-1.65, 4.66, 8.62], [-0.82, 5.83, 10.64], [-1.65, 4.66, 12.66], [-0.82, 5.83, 14.68], [-1.65, 4.66, 16.7], [-1.65, 8.16, 6.6], [-2.47, 6.99, 8.62], [-1.65, 8.16, 10.64], [-2.47, 6.99, 12.66], [-1.65, 8.16, 14.68], [-2.47, 6.99, 16.7], [-8.67, 1.56, 29.24], [-7.67, 7.6, 29.24], [-5.95, 4.23, 28.16], [-0.51, 4.93, 28.16], [-8.58, 9.24, 27.04], [-5.9, 6.91, 27.05], [-7.69, 2.67, 26.19], [-8.65, 6.5, 26.18], [-5.24, 4.97, 24.96], [-1.22, 4.19, 24.97], [-8.34, 1.96, 22.95], [-7.97, 7.28, 22.83], [-6.01, 4.2, 21.68], [-0.57, 5.11, 21.79], [-7.69, 0.01, 20.98], [-5.92, 6.87, 20.92], [-8.04, 2.23, 19.36], [-7.63, 5.52, 18.87], [-4.56, 3.13, 18.82], [-1.08, 4.2, 19.1], [-4.13, 6.22, 29.24], [-2.32, 2.93, 29.24], [-1.41, 8.89, 28.16], [-5.04, 0.27, 28.16], [-3.23, 4.58, 27.04], [-0.55, 2.25, 27.05], [-3.16, 7.33, 26.19], [-3.3, 1.84, 26.18], [-9.78, 0.31, 24.96], [-6.57, 8.86, 24.97], [-3.87, 6.61, 22.85], [-2.67, 2.54, 22.8], [-1.38, 8.87, 21.66], [-4.86, 0.37, 21.56], [-3.32, 4.59, 20.97], [-0.48, 2.3, 21.01], [-3.75, 6.6, 19.02], [-1.77, 1.04, 18.81], [-10.0, 8.14, 18.93], [-6.67, 8.67, 18.91]], "relaxed_positions_A": [[-6.59, 1.17, 6.6], [-7.42, 0.0, 8.62], [-6.59, 1.17, 10.64], [-7.43, -0.0, 12.66], [-6.62, 1.15, 14.66], [-7.48, -0.0, 16.77], [-7.42, 3.5, 6.6], [-8.24, 2.33, 8.62], [-7.42, 3.5, 10.64], [-8.24, 2.33, 12.66], [-7.4, 3.49, 14.68], [-8.23, 2.3, 16.71], [-8.24, 5.83, 6.6], [-9.07, 4.66, 8.62], [-8.24, 5.83, 10.64], [-9.05, 4.66, 12.66], [-8.23, 5.81, 14.7], [-9.03, 4.63, 16.8], [-9.07, 8.16, 6.6], [-9.89, 6.99, 8.62], [-9.07, 8.16, 10.64], [-9.89, 7.0, 12.65], [-9.08, 8.17, 14.68], [-9.9, 6.96, 16.59], [-4.12, 1.17, 6.6], [-4.94, 0.0, 8.62], [-4.12, 1.17, 10.64], [-4.96, -0.01, 12.64], [-4.12, 1.16, 14.63], [-4.99, -0.02, 16.57], [-4.94, 3.5, 6.6], [-5.77, 2.33, 8.62], [-4.94, 3.5, 10.64], [-5.77, 2.33, 12.66], [-4.93, 3.5, 14.68], [-5.78, 2.27, 16.64], [-5.77, 5.83, 6.6], [-6.59, 4.66, 8.62], [-5.77, 5.83, 10.64], [-6.59, 4.66, 12.66], [-5.76, 5.82, 14.69], [-6.49, 4.64, 16.73], [-6.59, 8.16, 6.6], [-7.42, 6.99, 8.62], [-6.59, 8.16, 10.64], [-7.42, 6.99, 12.66], [-6.62, 8.13, 14.66], [-7.43, 7.0, 16.73], [-1.65, 1.17, 6.6], [-2.47, 0.0, 8.62], [-1.65, 1.17, 10.64], [-2.47, -0.0, 12.65], [-1.64, 1.17, 14.67], [-2.57, -0.07, 16.55], [-2.47, 3.5, 6.6], [-3.3, 2.33, 8.62], [-2.47, 3.5, 10.64], [-3.29, 2.33, 12.65], [-2.46, 3.49, 14.64], [-3.25, 2.32, 16.72], [-3.3, 5.83, 6.6], [-4.12, 4.66, 8.62], [-3.3, 5.83, 10.64], [-4.12, 4.66, 12.66], [-3.29, 5.83, 14.67], [-4.02, 4.7, 16.72], [-4.12, 8.16, 6.6], [-4.94, 6.99, 8.62], [-4.12, 8.16, 10.64], [-4.95, 6.98, 12.65], [-4.15, 8.13, 14.63], [-4.94, 7.0, 16.77], [-9.07, 1.17, 6.6], [0.0, 0.0, 8.62], [-9.07, 1.17, 10.64], [-0.0, 0.0, 12.66], [-9.08, 1.16, 14.7], [-0.07, 0.02, 16.79], [-9.89, 3.5, 6.6], [-0.82, 2.33, 8.62], [-9.89, 3.5, 10.64], [-0.82, 2.33, 12.66], [-9.86, 3.49, 14.68], [-0.78, 2.37, 16.7], [-0.82, 5.83, 6.6], [-1.65, 4.66, 8.62], [-0.82, 5.83, 10.64], [-1.64, 4.66, 12.64], [-0.81, 5.83, 14.63], [-1.58, 4.69, 16.56], [-1.65, 8.16, 6.6], [-2.47, 6.99, 8.62], [-1.65, 8.16, 10.64], [-2.47, 6.99, 12.65], [-1.66, 8.15, 14.68], [-2.49, 6.97, 16.77], [-8.63, 1.61, 29.24], [-7.64, 7.65, 29.24], [-5.91, 4.29, 28.17], [-0.47, 4.98, 28.17], [-8.55, 9.3, 27.05], [-5.87, 6.96, 27.06], [-7.65, 2.72, 26.19], [-8.62, 6.55, 26.19], [-5.21, 5.03, 24.97], [-1.18, 4.25, 24.97], [-8.41, 1.96, 22.91], [-7.94, 7.34, 22.87], [-5.99, 4.24, 21.68], [-0.5, 5.16, 21.63], [-7.66, -0.01, 20.95], [-5.94, 6.96, 20.91], [-8.18, 2.21, 19.34], [-7.52, 5.56, 18.91], [-4.7, 3.24, 18.76], [-1.22, 4.2, 19.01], [-4.1, 6.27, 29.24], [-2.28, 2.99, 29.24], [-1.38, 8.95, 28.17], [-5.01, 0.32, 28.17], [-3.19, 4.63, 27.05], [-0.51, 2.3, 27.06], [-3.12, 7.38, 26.19], [-3.26, 1.89, 26.19], [-9.74, 0.36, 24.97], [-6.54, 8.91, 24.97], [-3.88, 6.59, 22.88], [-2.6, 2.64, 22.9], [-1.39, 8.86, 21.57], [-4.89, 0.45, 21.65], [-3.29, 4.57, 20.95], [-0.59, 2.32, 20.94], [-3.67, 6.8, 19.24], [-1.84, 0.98, 18.71], [-9.89, 7.98, 18.89], [-6.55, 8.89, 18.94]], "largest_force_eV_per_A": 0.075}, "notes_on_the_results": {"warnings": ["The joined cell has rearranged, moving an atom of Te in NbTe₄ by 2.0 Å, and another search could end elsewhere."]}, "run_times": ["structure search with the learned potential PET-MAD and D3 (136 atoms): 315 s on 16 vCPUs (AMD EPYC).", "r²SCAN+rVV10 relaxation of a slab in our DFT code, 3 runs (40 to 136 atoms): 38 to 2,516 s each on 16 vCPUs (AMD EPYC).", "r²SCAN+rVV10 single point of a slab in our DFT code (136 atoms): 705 s on 60 vCPUs (Intel Xeon).", "r²SCAN+rVV10 single point of a slab in our DFT code, 2 runs (40 to 96 atoms): 47 to 180 s each on 16 vCPUs (AMD EPYC, Intel Xeon)."]}